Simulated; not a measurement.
{"formula": "MgH2", "space_group": "Pbcn", "property": "effective masses", "method": {"name": "r²SCAN without spin–orbit coupling or phonons, as the bare bands' conductivity masses, averaged over each edge's carriers at 300 K", "program": "The DFT code and BoltzTraP2 26.3.1", "known_error": "In our tests against HSE06 with spin–orbit coupling, r²SCAN's mean masses were 8% off for the electrons of 12 semiconductors and 13% off for the holes of nine, which were mostly too light."}, "notes": ["A carrier's mass is the harmonic mean over directions.", "The distance to the next band is the least at one k-point, among the states within 0.1 eV of the edge.", "Coordinates of k are in the reciprocal axes of the conventional cell.", "The remaining notes are on the crystal's structure and ground state.", "The gap in r²SCAN is typically 20 to 30% too narrow, by our tests."], "structure": {"cell": {"a": 4.475, "b": 5.403, "c": 4.904}, "sites": [["Mg", "4c", 0, 0.1658, 0.25], ["H", "8d", 0.228, 0.11, 0.5804]], "relaxed_in": "r²SCAN", "starting_structure": "a calculated one from the Materials Project"}, "values": {"electron_mass_mₑ": 0.53, "electron_masses_by_direction_mₑ": {"along c": 0.36, "along a": 0.56, "along b": 0.93}, "electron_density_of_states_mass_mₑ": 0.91, "effective_density_of_conduction_states_at_300_K_per_cm3": 2.2e+19, "conduction_bottom_at": "near k = (0.35, 0, 0)", "distance_to_the_next_conduction_band_eV": 0.49, "hole_mass_mₑ": 1.2, "hole_masses_by_direction_mₑ": {"along a": 0.92, "along b": 1.0, "along c": 2.1}, "hole_density_of_states_mass_mₑ": 1.3, "effective_density_of_valence_states_at_300_K_per_cm3": 3.8e+19, "valence_top_at": "Γ", "distance_to_the_next_valence_band_eV": 0.19}, "ground_state": {"method": "r²SCAN", "program": "dft", "energy_above_hull_meV_per_atom": 0, "magnetic_order": "none"}, "notes_on_the_results": {"notes": ["The remaining notes are on the crystal's structure and ground state.", "The crystal's relaxation began in space group Pca2_1 with 12 atoms in the primitive cell, and ended within 0.03 Å of the higher symmetry of space group Pbcn."]}, "run_times": {"this_property": ["r²SCAN single point with band energies, 2 runs (12 atoms, 96 k-points): 6 s (bands at 14 k-points) and 7 s (bands at 92 k-points) on 4 vCPUs (AMD EPYC).", "r²SCAN single point with band energies, 4 runs (12 atoms, 96 k-points): from 4 s to 6 s (both of those: bands at 320 k-points) on 16 vCPUs (AMD EPYC), summing to 21 s.", "BoltzTraP2, band interpolation and Boltzmann transport (12 atoms, 6 bands, 598 irreducible k-points): 37 s on 4 vCPUs (Intel Xeon).", "Together these used 8.9 vCPU-minutes."]}}